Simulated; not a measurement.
{"step": "CNC(CH3)NC* → CH3CNC* + CN*", "face": "Rh(111)", "about": "Part of a network of reactions for the thermal atomic layer deposition of Rh on itself. The slab was cut from the crystal at rev-vdW-DF2's lattice (a = 3.811 Å), and is 6.6 Å thick, with its lowest 50% of atoms held. In rev-vdW-DF2's tests of this slab with Cl, CO and an adatom, a finer k-mesh than the energies' moved an energy of adsorption by up to 0.01 eV (0.6%), a wider cell (where the site was the same) by 0.04 eV (2.1%), and more held layers by 0.06 eV (3.0%), where the percentages are of those energies' mean size. The clean slab has no moment in rev-vdW-DF2, but r²SCAN+rVV10 has a magnetic state that is 3 meV an atom lower, which isn't used.", "method": "Plane-wave PAW DFT in our DFT code. rev-vdW-DF2 made the structures and vibrations, from starts that learned potentials proposed, and r²SCAN+rVV10, optB88-vdW and RPBE are single points on those structures. optB88-vdW is close kin to rev-vdW-DF2, so their agreement shows little, and RPBE has no dispersion, so it binds large fragments too weakly. A star marks what is adsorbed. Each fragment is alone in its cell on a clean face, where a film that grows is crowded and rough. Energies are electronic, with no zero-point energy unless they say so. The slab is Rh64, with its lowest 32 atoms held, in a cell of 1.01 nm² by 25 Å, with a dipole correction. Its k-mesh is 2×2 shifted for structures and 3×3 shifted for energies, which are extrapolated from a Gaussian smearing of 0.2 eV. Each energy had a search for lower electronic states. rev-vdW-DF2's also tested for a magnet, and the other methods have spin only where it found one. Wavenumbers are with the slab held still, so by the reduced mass the stretch of a bond to one of its atoms is too low, by up to about half where that atom is much the lighter. Reactants and products are each at their lowest found, and apart, from runs that aren't among those timed here. Atoms count as bonded within 1.22 times the sum of their covalent radii plus 0.1 Å, and hollows of different stacking aren't told apart.", "search": "The learned potential PET-MAD began 18 scans and 40 guesses with the bonds half made, and refined the lowest, which it also tried at 24 other places. Another learned potential climbed from 32 copies of the lowest tops. DFT tried 2 of the lowest paths, and a lower one may exist. Moves between sites and conformers are taken to be faster than the step. One calculator jumped between all these structures, which is the likely cause of any warning on its trajectory's energy.", "known_errors": ["Against 15 barriers of small molecules on Ru, Rh, Ir and NiAl, derived from measurements (three are those of functionals that match molecular beams, one of them RPBE), the mean absolute error was 0.41 eV (46% of the mean size) in rev-vdW-DF2, 0.50 (55%) in r²SCAN+rVV10, 0.35 (39%) in optB88-vdW and 0.16 (18%) in RPBE. On average rev-vdW-DF2 put the 7 from the gas 0.56 eV (77%) too low, the 5 splittings on the surface 0.29 eV (31%) too low and the 3 recombinations 0.28 eV (22%) too high. In rev-vdW-DF2, 29 differences between them of over 0.2 eV (0.87 on average) were 58% off, and 86% had the right sign. So rev-vdW-DF2 missed our pass mark (0.2 eV and 25%, with differences under 50% off and 85% right in sign). RPBE met it. Trends between faces are barely tested. No measured case had a halogen, a precursor or a large ligand, or was on Mo or a silicide.", "A random 162 steps were searched again on PET-MAD alone, about three times as hard and from another seed. In rev-vdW-DF2 its top was over 0.1 eV lower (about 14% of a typical barrier) in 24, and that much higher in 11. Only 10 of the lower ones were converged saddles that lead to the products, and those were at most 0.5 eV lower.", "As a test of the program alone, VASP made r²SCAN+rVV10 single points on the same structures for 1099 steps of smaller fragments without spin. Its barriers differed from our DFT code's by a mean 0.004 eV (0.6% of their mean size), and by at most 0.03."], "outcome": "The top is a saddle that was converged on DFT's forces, with a negative curvature along its mode. DFT relaxations from its two sides gave the structures before and after it. Those could stop at 0.05 eV/Å, so either may be a shelf and no true minimum.", "top_above_the_reactants_eV": {"rev-vdW-DF2": 1.92, "r²SCAN+rVV10": 1.88, "optB88-vdW": 1.88, "RPBE": 2.24, "range": "0.36 eV, 18% of their mean size (0.04 eV without RPBE)"}, "reaction_energy_eV": {"rev-vdW-DF2": 1.34, "r²SCAN+rVV10": 1.16, "optB88-vdW": 1.3, "RPBE": 1.54, "range": "0.38 eV, 28% of their mean size (0.18 eV without RPBE)", "signs": "agree"}, "rates": {"about": "By transition-state theory, at kT/h over the highest in free energy of the top and the two sides, with no tunnelling, diffusion or count of equivalent paths. Where two fragments meet, a constant is per site, and is to be multiplied by both coverages. The adsorbate's atoms vibrate harmonically on a rigid slab, with imaginary modes and those under 50 cm⁻¹ raised to that, which understates the entropy of what is loosely bound.", "°C": [200, 300, 400], "forward": {"rev-vdW-DF2_zero_point_change_to_the_top_eV": -0.1, "rev-vdW-DF2_prefactor_over_the_top_at_300_°C_per_s": "2.4e+12", "log10_rate_constant_per_s": {"rev-vdW-DF2": [-7.0, -3.6, -1.1], "r²SCAN+rVV10": [-6.6, -3.2, -0.8], "optB88-vdW": [-6.7, -3.3, -0.9], "RPBE": [-10.4, -6.4, -3.5], "range": [3.8, 3.2, 2.7], "range_without_RPBE": [0.4, 0.4, 0.3]}}, "backward": {"rev-vdW-DF2_zero_point_change_to_the_top_eV": 0.0, "rev-vdW-DF2_prefactor_over_the_top_at_300_°C_per_s": "4.0e+11", "log10_rate_constant_per_s": {"rev-vdW-DF2": [5.5, 6.5, 7.3], "r²SCAN+rVV10": [3.9, 5.3, 6.2], "optB88-vdW": [5.4, 6.5, 7.2], "RPBE": [4.1, 5.4, 6.3], "range": [1.6, 1.2, 1.1], "range_without_RPBE": [1.6, 1.2, 1.1]}}}, "in_rev-vdW-DF2": {"apart": {"CNC(CH3)NC*": "C to 3 Rh (×2)", "CN*": "C to 3 Rh; N to 2 Rh", "CH3CNC*": "C to 3 Rh; C to 1 Rh"}, "along_the_path": {"before": {"eV_against_the_top_on_the_structures_mesh": -1.83, "parting_N2–C3_Å": 1.35, "bonded": "C to 3 Rh (×2)"}, "top": {"eV_against_the_top_on_the_structures_mesh": 0.0, "parting_N2–C3_Å": 2.01, "bonded": "C to 3 Rh (×2); N to 1 Rh; C to 1 Rh"}, "after": {"eV_against_the_top_on_the_structures_mesh": -0.54, "parting_N2–C3_Å": 3.27, "bonded": "C to 2 Rh; N to 1 Rh; C to 1 Rh; C to 3 Rh"}}, "at_the_top": {"bonds_to_the_slab_Å": {"C1–Rh(s)": [2.02, 2.09, 2.15], "N2–Rh(s)": [2.35], "C3–Rh(s)": [2.05], "C9–Rh(s)": [1.99, 2.02, 2.05]}, "own_bonds_Å": {"C1–N2": 1.25, "C3–C4": 1.49, "C4–H5": 1.1, "C4–H6": 1.1, "C4–H7": 1.1, "C3–N8": 1.38, "N8–C9": 1.31}, "bader_charge_e": -0.81, "bader_charges_e": {"C1": 0.43, "N2": -1.01, "C3": 0.42, "C4": 0.06, "H5": 0.04, "H6": 0.04, "H7": 0.04, "N8": -1.1, "C9": 0.27}, "work_function_eV": {"clean": 5.43, "with_it": 5.33}, "d_band_centre_of_the_bonded_atoms_when_clean_eV": -1.77, "largest_move_of_a_slab_atom_Å": 0.26, "wavenumbers_cm-1": "365i 122 162 186 207 218 251 289 336 357 404 451 462 487 545 842 954 1035 1183 1259 1340 1401 1411 1546 2938 3001 3048", "structure_Å": "C1 0.00 0.00 1.40; N2 -0.50 -0.83 2.19; C3 -2.50 -0.82 2.15; C4 -2.78 -1.70 3.33; H5 -3.87 -1.86 3.39; H6 -2.28 -2.66 3.21; H7 -2.45 -1.21 4.25; N8 -2.92 0.49 2.22; C9 -2.61 1.36 1.28; Rh(s) 0.00 -1.68 0.05; Rh(s) -1.27 0.76 -0.07; Rh(s) 1.38 0.75 0.14; Rh(s) -2.69 -1.60 0.26; Rh(s) -4.09 0.71 0.02; Rh(s) -2.69 3.05 0.18"}}, "run_times": ["a search for a fragment's poses with the learned potential PET-MAD (73 atoms): 440 s on 16 vCPUs (AMD EPYC).", "a search for a step's saddles with the learned potential PET-MAD (73 atoms): 740 s on 16 vCPUs (AMD EPYC).", "rev-vdW-DF2 search for a saddle and its ends in our DFT code, with the learned potential PET-MAD choosing the steps (73 atoms): 609 s on 16 vCPUs (AMD EPYC).", "rev-vdW-DF2 relaxation of a slab in our DFT code (64 atoms): 27 s on 16 vCPUs (AMD EPYC).", "rev-vdW-DF2 single point on a slab in our DFT code, with a search for lower electronic states, 3 runs (64 to 73 atoms): 18 to 288 s each on 16 vCPUs (AMD EPYC).", "r²SCAN+rVV10 single point on a slab in our DFT code, with a search for lower electronic states, 2 runs (64 to 73 atoms): 101 to 180 s each on 16 vCPUs (AMD EPYC).", "optB88-vdW single point on a slab in our DFT code, with a search for lower electronic states, 2 runs (64 to 73 atoms): 40 to 97 s each on 16 vCPUs (AMD EPYC, Intel Xeon).", "RPBE single point on a slab in our DFT code, with a search for lower electronic states, 2 runs (64 to 73 atoms): 29 to 139 s each on 16 vCPUs (AMD EPYC, Intel Xeon).", "searches for saddles and their ends with a learned potential, and not DFT (73 atoms): 6 s on one shared H100.", "rev-vdW-DF2 force constants of an adsorbate by finite differences in our DFT code, 2 runs (73 atoms): 1,146 to 1,433 s each on 16 vCPUs (Intel Xeon)."]}